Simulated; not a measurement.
{"formula": "Tl6Te3S", "space_group": "C2/m", "property": "orbital make-up of the electronic states", "method": {"name": "r²SCAN+rVV10, with Löwdin's projections of the states", "program": "our DFT code", "known_error": "In our tests on 61 crystals, our DFT code and VASP agreed within 0.05 eV on a centre and 1 point on a share nine times in ten, but another choice of orbitals often changes a share by 10 to 60% of itself, and typically moves a centre by 0.1 eV, or by 0.3 for an early metal's d and 0.7 for a metal's p."}, "notes": ["Our DFT code projects the states on free atoms' orbitals, made orthogonal by Löwdin's method, and our own script averages over energy, so counts and shares are approximate.", "A shell's centre is the mean energy of the middle 80% of its filled states, over all its element's atoms, and its marks are the means around their 10% and 90% points. Its count includes its share of the bonds, so a formally empty shell has one too.", "Energies are from the Fermi level, and states are counted down to −17 eV. A shell may have gaps between its marks, so its centre is a mean and needn't be a level. Weight in a distant band can pull a mark far out, and the centre too.", "Densities of states are of both spins, and are converged to about 5%, except beside narrow peaks and in dips. Those at the Fermi level are averaged over about 0.1 eV, so beside a steep edge they take in its tail.", "The rest of the states lies in shells that aren't named, such as most elements' outer s, or in no orbital, as between the atoms.", "These states are calculated without spin–orbit coupling, which would split Te 5p and Tl 6p."], "caution": "The crystal's structure or ground state is in some doubt; see the notes after the results.", "structure": {"cell": {"a": 14.64, "b": 6.932, "c": 6.624, "beta": 105.86}, "sites": [["Tl", "4i", 0.3785, 0, 0.7661], ["Tl", "8j", 0.1452, 0.2522, 0.7732], ["Te", "2a", 0, 0, 0], ["Te", "4i", 0.168, 0, 0.381], ["S", "2d", 0, 0.5, 0.5]], "relaxed_in": "r²SCAN+rVV10", "starting_structure": "a calculated one from the Alexandria database"}, "values": {"filled_shells": {"Tl 6s": {"electrons_per_atom": 1.7, "centre_eV": -5.41, "lower_mark_eV": -7.5, "upper_mark_eV": -1.7}, "Tl 6p": {"electrons_per_atom": 1.2, "centre_eV": null, "lower_mark_eV": null, "upper_mark_eV": -1.2}, "Te 5s": {"electrons_per_atom": 1.8, "centre_eV": -10.92, "lower_mark_eV": -12.4, "upper_mark_eV": -7.2}, "Te 5p": {"electrons_per_atom": 4.2, "centre_eV": -2.31, "lower_mark_eV": -5.5, "upper_mark_eV": -0.8}, "S 3p": {"electrons_per_atom": 4.6, "centre_eV": -3.04, "lower_mark_eV": -6.5, "upper_mark_eV": -1.6}}, "states_at_the_fermi_level_per_eV_per_atom": 0.03, "mean_states_per_eV_per_atom_in_ranges_from_the_fermi_level": {"−1.5 to 0 eV": 0.43, "−0.3 to 0 eV": 0.091, "0 to 0.3 eV": 0.018, "0 to 1.5 eV": 0.29}, "shares_at_the_fermi_level_percent": {"Te 5p": 47, "Tl 6p": 33, "Tl 6s": 13, "S 3p": 3, "Te 5s": 2, "the rest": 2}, "states_at_the_fermi_level_per_eV_per_atom_of_its_element": {"Tl 6s": 0.006, "Tl 6p": 0.016, "Te 5s": 0.002, "Te 5p": 0.046, "S 3p": 0.01}}, "ground_state": {"method": "r²SCAN+rVV10", "program": "our DFT code", "energy_above_hull_meV_per_atom": 41, "magnetic_order": "none"}, "notes_on_the_results": {"notes": ["Part of Tl 6p lies far down, among the s bands, which pull its lower mark down to −11.6 eV, and can pull its centre too, which comes out at −4.28 eV, so neither is given as a value.", "Within 1.5 eV of the Fermi level the density of states, per eV and atom and averaged over about 0.1 eV, is highest (0.78) at −1.45 eV. Within 1.5 eV of the Fermi level it is lowest (0.016) at +0.10 eV.", "The remaining notes are on the crystal's structure and ground state.", "The ground state's bands, in r²SCAN+rVV10, touch or overlap only slightly, and that functional can close a real gap."]}, "run_times": {"this_property": ["Our DFT code, r²SCAN+rVV10 single point with density of states (10 atoms, 6×6×6 k-mesh, 11×11×11 k-mesh for the density of states): 29 s on 16 vCPUs (AMD EPYC)."]}}